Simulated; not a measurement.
{"material": "amorphous SiO₂/largely crystalline HfO₂ with an oxide layer of 75% Gd and 25% Ra", "family": "dipole layers between amorphous silica and largely crystalline hafnia", "design": {"dopant": "Gd", "codopant": "Ra", "share": 25}, "added_cations_1e14_per_cm2": {"Gd": 5.44, "Ra": 1.81}, "method": "Learned potentials made this structure. NEP89 quenched the two films, and PET-MAD relaxed them, and then, with every mass set to 25 u, melted the middle of the stack at 5000 K, held it at 3200 K for 4.5 ps, cooled it to 1400 K in 9 ps and then to 100 K, and relaxed it. r²SCAN in VASP at 420 eV (PAW, Γ point, dipole correction) then relaxed it for up to 12 steps, towards 0.12 eV/Å. Atoms tagged 0 stayed where the potentials put them, and those tagged 2 moved as one body. A threshold shift is the vacuum step of a blank, which is the same stack with a layer of HfO₂, less this stack's. The learned potential is poor for open 4f shells, so it melted Y in place of Gd, and only the DFT relaxation tells the two apart. There Gd is trivalent, with its 4f electrons held in the core, so their levels are left out of the gap. Our DFT code has no PAW file of Eu, Gd or Yb with 4f in the core, so VASP calculated these cells. The undoped ones are our DFT code's.", "check_against_measurements": "This method missed its check: for six elements, differences between mean shifts were 0.32 V off, where 0.25 was allowed and predicting no change gives 0.44. That supports a large change's direction, and not its size. The other quantities are unchecked. Measured with Gd alone, in other stacks: about −0.35 V from a cap of unknown dose, though +0.11 V without the gate's silicon overlayer (Caraveo-Frescas et al., Applied Physics Letters, 2012). No measured shift was compared for Ra.", "limits": "There is no silicon channel, gate metal or fixed charge, and the layer was put at the interface by hand. The potentials have no explicit long-range electrostatics. PET-MAD's energies favour large dipoles more than r²SCAN's do, so it probably exaggerates differences between layers. The slab's free faces can set its gap. The melt's height is fixed by an assumed volume for each oxide, which the added thickness mostly repeats.", "note": "This is one small glass. Its step scatters from glass to glass by 0.6 to 1.2 V, depending on the layer, so only the mean of many is a prediction. A state's shares are of its weight inside VASP's PAW spheres, and another division would give other shares.", "zero_of_the_shifts": "The blank only adds HfO₂ to HfO₂, which should shift nothing, yet its vacuum step lies 0.26 ± 0.05 V from that of the stack with no layer, for an unknown cause. So the zero of these shifts is unsure by about that much, and those from the blank were mostly more negative than the measured ones.", "threshold_shift_of_all_cells_V": {"mean": -0.665, "standard_error": 0.073, "cells": 128, "mean_from_the_stack_with_no_layer": -0.4}, "r2SCAN": {"vacuum_step_hafnia_less_silica_eV": -0.089, "slab_gap_eV": 4.15, "highest_filled_state_shares": {"Si": 0.0, "O": 0.93, "Hf": 0.06, "Gd": 0.01, "Ra": 0.01}, "lowest_empty_state_shares": {"Si": 0.09, "O": 0.28, "Hf": 0.13, "Gd": 0.44, "Ra": 0.06}, "threshold_shift_V": -1.439, "largest_force_left_eV_per_angstrom": 1.858, "dopants": {"Gd": {"effective_coordination_number": 5.2, "oxygen_bond_angstrom": 2.294, "share_of_its_oxygens_on_Si": 0.42, "share_of_its_oxygens_on_Hf": 0.62}, "Ra": {"effective_coordination_number": 6.05, "oxygen_bond_angstrom": 2.808, "share_of_its_oxygens_on_Si": 0.54, "share_of_its_oxygens_on_Hf": 0.69}}, "Si_O_Si_bridges": 42, "oxygens_on_one_Si": 12, "O_O_bonds": 0}, "structure_from_the_learned_potentials": {"cell_angstrom": [10.5, 10.5, 30.0], "elements": "Si O O O O O O O O O Si O Si O O Si Si Si O O O O Si O O O O O Si O O Si O O O Si Si O O O O O O O O Si O Si O O Si Si Si O Si Si Si Si O O Si O O Si O O O Si O O Si O O O Hf Hf Hf O O Hf Hf O O O O Hf O O O Hf O O Hf O O O Hf O O Hf Hf Hf O Hf O O O O Hf O Hf O O O Hf Hf O O O O Hf O Hf O Hf O O O O Hf O O O O O O O Hf O O O O Hf Hf Gd O O O Gd O Gd O Gd O Ra O O O Gd O Ra Gd O", "tags": "1011111110001011000010010010010011111100010010001011111110001100110001112112111111112222111212121212212112212222211121222121221212221121112112221111111111111111111", "positions_angstrom": [[7.448, 4.159, 12.91], [1.604, 3.578, 8.889], [8.95, 1.614, 9.958], [9.545, 4.145, 9.881], [7.618, 5.667, 12.363], [8.095, 9.684, 10.078], [6.925, 0.335, 12.273], [6.869, 3.187, 10.179], [5.515, 9.402, 10.692], [5.848, 6.997, 9.252], [1.526, 3.075, 7.356], [8.261, 9.441, 5.625], [8.43, 3.066, 10.454], [1.726, 1.472, 7.291], [1.134, 5.698, 10.584], [0.911, 7.103, 11.461], [8.939, 3.014, 6.271], [4.393, 4.19, 7.298], [9.164, 0.213, 7.748], [5.529, 4.785, 6.24], [2.894, 9.753, 10.482], [5.599, 0.946, 6.454], [9.341, 0.075, 6.131], [9.919, 6.942, 12.144], [7.541, 5.536, 7.81], [2.897, 3.779, 6.693], [2.45, 1.398, 14.642], [0.413, 10.182, 5.869], [8.28, 0.438, 9.069], [4.659, 5.594, 13.854], [4.138, 5.215, 8.531], [7.196, 8.347, 6.257], [0.924, 3.086, 11.278], [7.524, 8.219, 12.115], [0.926, 0.677, 9.917], [1.672, 1.649, 11.029], [1.425, 9.65, 9.723], [5.881, 3.702, 12.497], [1.435, 9.415, 8.109], [3.192, 10.084, 6.22], [8.231, 4.339, 5.568], [8.521, 3.181, 12.145], [5.116, 2.912, 7.994], [6.744, 0.899, 8.784], [8.34, 6.784, 10.041], [7.1, 5.345, 6.25], [7.702, 2.66, 7.295], [7.386, 6.855, 8.753], [3.625, 7.601, 9.674], [7.171, 6.848, 5.57], [0.67, 4.198, 10.118], [4.49, 6.221, 9.712], [3.497, 2.627, 14.488], [7.615, 4.001, 14.497], [4.209, 9.134, 9.766], [8.383, 6.902, 11.659], [7.044, 9.536, 11.312], [1.708, 10.411, 6.852], [7.702, 8.119, 7.787], [9.097, 1.572, 5.48], [1.987, 4.411, 16.616], [5.213, 3.215, 17.343], [4.488, 10.1, 8.45], [6.295, 1.896, 7.592], [0.711, 8.389, 10.441], [3.176, 3.722, 15.669], [5.653, 8.899, 6.275], [4.717, 10.113, 6.84], [10.487, 3.394, 6.782], [3.401, 3.482, 13.035], [4.506, 4.636, 12.586], [4.369, 5.424, 11.149], [4.805, 6.085, 24.52], [7.848, 7.924, 16.983], [5.058, 9.869, 19.251], [6.244, 9.588, 22.994], [7.869, 0.716, 20.42], [0.63, 3.49, 16.544], [9.587, 1.403, 19.961], [5.549, 2.638, 19.13], [2.053, 7.813, 20.331], [3.451, 9.361, 20.252], [4.309, 3.934, 20.023], [8.515, 9.402, 19.366], [2.364, 6.087, 24.469], [0.994, 2.588, 22.988], [10.056, 9.587, 24.52], [5.129, 0.838, 22.702], [1.088, 6.036, 20.884], [2.421, 4.53, 20.287], [5.988, 7.968, 18.922], [10.378, 7.838, 22.706], [8.567, 9.872, 17.34], [5.13, 7.836, 22.707], [6.912, 2.565, 20.792], [10.38, 4.338, 22.704], [2.53, 10.279, 13.389], [2.364, 2.588, 24.462], [1.529, 7.973, 18.44], [8.91, 4.336, 24.097], [6.247, 2.587, 22.998], [8.122, 4.585, 20.335], [10.056, 6.087, 24.52], [7.504, 7.838, 20.34], [3.453, 6.391, 20.077], [5.129, 4.336, 22.706], [2.405, 0.835, 22.506], [6.883, 4.379, 18.861], [0.995, 6.088, 22.994], [2.364, 9.591, 24.467], [3.657, 4.335, 24.094], [7.614, 2.59, 24.476], [7.657, 4.333, 22.513], [5.207, 6.306, 16.681], [10.442, 2.31, 18.432], [5.884, 8.232, 16.596], [7.657, 0.843, 22.513], [9.66, 3.992, 19.192], [7.656, 7.837, 22.512], [4.804, 9.586, 24.518], [3.658, 0.836, 24.092], [6.432, 9.636, 20.921], [6.244, 6.086, 22.996], [2.24, 4.489, 18.225], [3.658, 7.836, 24.096], [7.614, 9.591, 24.467], [5.065, 8.543, 14.776], [2.407, 4.339, 22.508], [1.058, 9.622, 20.909], [8.909, 7.837, 24.096], [10.058, 2.586, 24.517], [10.378, 0.837, 22.702], [5.043, 2.216, 14.706], [8.846, 6.455, 19.932], [4.805, 2.585, 24.52], [1.534, 2.637, 20.677], [1.488, 0.881, 18.445], [2.245, 0.705, 20.339], [7.614, 6.088, 24.469], [9.258, 1.393, 17.137], [6.475, 6.087, 20.871], [2.407, 7.837, 22.512], [0.994, 9.587, 22.992], [8.91, 0.837, 24.097], [1.875, 9.602, 17.116], [3.233, 1.906, 10.718], [2.267, 9.093, 14.957], [4.36, 9.412, 17.422], [5.163, 5.817, 18.96], [4.267, 0.315, 12.815], [5.302, 1.764, 11.11], [1.859, 5.882, 15.924], [5.675, 4.329, 15.692], [2.032, 7.401, 12.595], [9.935, 2.182, 14.62], [4.115, 1.202, 19.61], [10.275, 9.329, 16.629], [6.978, 10.131, 16.082], [5.858, 0.102, 14.32], [1.209, 0.814, 12.386], [10.01, 6.473, 17.518], [3.152, 7.097, 14.566], [6.607, 0.781, 18.812]]}, "structure_after_r2SCAN": {"cell_angstrom": [10.5, 10.5, 30.0], "elements": "Si O O O O O O O O O Si O Si O O Si Si Si O O O O Si O O O O O Si O O Si O O O Si Si O O O O O O O O Si O Si O O Si Si Si O Si Si Si Si O O Si O O Si O O O Si O O Si O O O Hf Hf Hf O O Hf Hf O O O O Hf O O O Hf O O Hf O O O Hf O O Hf Hf Hf O Hf O O O O Hf O Hf O O O Hf Hf O O O O Hf O Hf O Hf O O O O Hf O O O O O O O Hf O O O O Hf Hf Gd O O O Gd O Gd O Gd O Ra O O O Gd O Ra Gd O", "tags": "1011111110001011000010010010010011111100010010001011111110001100110001112112111111112222111212121212212112212222211121222121221212221121112112221111111111111111111", "positions_angstrom": [[7.414, 4.294, 12.798], [1.604, 3.578, 8.889], [8.907, 1.67, 9.9], [9.6, 4.177, 9.771], [7.596, 5.828, 12.381], [8.069, 9.662, 10.013], [7.021, 0.598, 11.974], [6.939, 3.455, 9.955], [5.492, 9.39, 10.762], [5.848, 6.997, 9.252], [1.526, 3.075, 7.356], [8.261, 9.441, 5.625], [8.447, 3.164, 10.34], [1.726, 1.472, 7.291], [1.136, 5.64, 10.613], [0.934, 7.044, 11.481], [8.939, 3.014, 6.271], [4.393, 4.19, 7.298], [9.164, 0.213, 7.748], [5.529, 4.785, 6.24], [2.92, 9.799, 10.489], [5.599, 0.946, 6.454], [9.341, 0.075, 6.131], [9.917, 6.983, 12.141], [7.541, 5.536, 7.81], [2.897, 3.779, 6.693], [2.616, 1.842, 14.735], [0.413, 10.182, 5.869], [8.28, 0.438, 9.069], [4.806, 5.906, 13.795], [4.138, 5.215, 8.531], [7.196, 8.347, 6.257], [0.892, 3.006, 11.268], [7.572, 8.373, 12.13], [0.863, 0.602, 9.994], [1.741, 1.616, 10.981], [1.436, 9.61, 9.746], [5.849, 3.86, 12.371], [1.435, 9.415, 8.109], [3.192, 10.084, 6.22], [8.231, 4.339, 5.568], [8.47, 3.32, 12.02], [5.116, 2.912, 7.994], [6.744, 0.899, 8.784], [8.335, 6.839, 10.042], [7.1, 5.345, 6.25], [7.702, 2.66, 7.295], [7.386, 6.855, 8.753], [3.609, 7.666, 9.547], [7.171, 6.848, 5.57], [0.691, 4.164, 10.124], [4.463, 6.289, 9.657], [3.382, 3.288, 14.571], [7.537, 3.997, 14.37], [4.223, 9.168, 9.782], [8.384, 7.036, 11.655], [7.044, 9.66, 11.298], [1.708, 10.411, 6.852], [7.702, 8.119, 7.787], [9.097, 1.572, 5.48], [1.486, 5.142, 16.447], [4.373, 4.903, 17.169], [4.488, 10.1, 8.45], [6.295, 1.896, 7.592], [0.788, 8.299, 10.413], [2.461, 4.277, 15.468], [5.653, 8.899, 6.275], [4.717, 10.113, 6.84], [10.487, 3.394, 6.782], [3.286, 3.933, 13.031], [4.53, 4.898, 12.571], [4.352, 5.596, 11.118], [4.518, 7.304, 24.026], [7.748, 9.061, 16.5], [4.749, 11.122, 18.74], [5.956, 10.807, 22.5], [7.492, 1.994, 19.911], [-0.032, 4.6, 16.135], [9.189, 2.767, 19.736], [5.049, 3.924, 18.766], [1.566, 8.998, 19.77], [2.94, 10.492, 19.323], [3.927, 5.236, 19.731], [8.184, 10.702, 18.954], [2.076, 7.306, 23.975], [0.706, 3.806, 22.494], [9.768, 10.806, 24.026], [4.842, 2.057, 22.208], [0.751, 7.232, 20.432], [2.019, 5.68, 19.882], [5.738, 9.21, 18.35], [10.091, 9.056, 22.212], [8.62, 10.978, 16.925], [4.843, 9.055, 22.213], [6.456, 3.863, 20.33], [10.092, 5.557, 22.21], [3.192, 10.794, 13.582], [2.076, 3.806, 23.968], [0.79, 9.246, 18.022], [8.622, 5.554, 23.603], [5.959, 3.806, 22.504], [7.695, 5.805, 19.82], [9.768, 7.305, 24.026], [7.19, 9.076, 19.839], [2.795, 7.507, 19.121], [4.842, 5.554, 22.212], [2.118, 2.053, 22.012], [6.561, 5.526, 18.222], [0.707, 7.306, 22.5], [2.076, 10.809, 23.973], [3.37, 5.553, 23.6], [7.327, 3.808, 23.982], [7.37, 5.551, 22.019], [5.071, 7.566, 16.01], [10.115, 3.573, 18.167], [5.787, 9.514, 16.126], [7.37, 2.061, 22.019], [9.262, 5.27, 18.791], [7.369, 9.055, 22.018], [4.517, 10.805, 24.024], [3.37, 2.054, 23.598], [6.049, 10.843, 20.41], [5.956, 7.304, 22.502], [1.517, 4.917, 18.043], [3.371, 9.054, 23.602], [7.327, 10.809, 23.973], [4.965, 10.127, 14.305], [2.12, 5.557, 22.014], [0.734, 10.805, 20.446], [8.621, 9.055, 23.602], [9.77, 3.804, 24.023], [10.091, 2.055, 22.208], [4.932, 3.249, 15.022], [8.464, 7.674, 19.417], [4.517, 3.803, 24.026], [1.136, 3.794, 20.318], [1.107, 2.081, 18.026], [1.863, 1.888, 19.86], [7.327, 7.307, 23.975], [8.862, 2.498, 17.033], [6.119, 7.317, 20.338], [2.119, 9.055, 22.018], [0.707, 10.806, 22.498], [8.622, 2.055, 23.603], [1.785, 10.71, 16.753], [3.175, 2.011, 10.418], [2.379, 9.472, 14.863], [4.243, 10.676, 16.892], [4.742, 7.022, 18.377], [4.541, 1.504, 12.616], [5.306, 2.05, 10.665], [1.776, 6.699, 16.058], [5.92, 5.262, 15.661], [2.061, 7.206, 12.591], [10.157, 2.529, 14.348], [3.753, 2.421, 19.272], [10.258, 10.947, 15.842], [6.931, 11.31, 15.859], [6.226, 1.527, 13.962], [1.684, 0.791, 12.4], [9.692, 7.4, 17.0], [3.102, 7.436, 14.55], [6.135, 2.158, 18.381]]}, "run_times": ["melt and quench of 2 cells with the learned potential PET-MAD, 64 runs (163 atoms): 2,218 to 5,334 s each on 4 vCPUs (AMD EPYC, Intel Xeon).", "r²SCAN relaxation in VASP, 128 runs (163 atoms): 1,166 to 4,806 s each on 16 vCPUs (AMD EPYC, Intel Xeon).", "HSE06 single point in VASP, 4 runs (163 atoms): 1,309 to 2,585 s each on 16 vCPUs (AMD EPYC, Intel Xeon)."]}